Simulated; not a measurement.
{"formula": "Zr2MnFe", "space_group": "P4/mmm", "property": "electric field gradients and quadrupole couplings", "method": {"name": "r²SCAN", "program": "dft", "known_error": "In our tests on 74 crystals, none a known magnet or with a U, 83 quadrupole couplings lay typically 10% from the measured ones, but small ones can be far off, and in four salts with nearly degenerate d orbitals Fe's Mössbauer splittings were mostly 1.6 to 3 times too large."}, "notes": ["The gradients are for atoms at rest. Vzz is the tensor's principal value of largest size. A coupling is the size of eQVzz/h, for the isotope's tabulated quadrupole moment Q (Stone, IAEA, INDC(NDS)-0833, 2021).", "The gradients are those of the magnetic state, whose order, uneven filling of the orbitals or slight distortion can give a site a gradient or an asymmetry that the structure's symmetry forbids. Where it makes a site's atoms differ, the largest is given. An NQR line leaves out the hyperfine field of that order, which would split it.", "The remaining notes are on the crystal's structure and ground state.", "r²SCAN puts the magnetic metals Cr, Fe and Co too low in energy beside many of their compounds, so one that has been made can seem unstable, most of all where that element is among its competing phases.", "r²SCAN can give a metal moments that are too large, or that the real one lacks, and can choose the wrong order."], "caution": "Some of these results are doubtful; see the notes after them.", "structure": {"cell": {"a": 3.248, "c": 6.726}, "sites": [["Zr", "2g", 0, 0, 0.2668], ["Mn", "1c", 0.5, 0.5, 0], ["Fe", "1d", 0.5, 0.5, 0.5]], "relaxed_in": "r²SCAN", "starting_structure": "a calculated one from the Alexandria database"}, "values": {"sites": {"Zr": {"Vzz_1e21_V_per_m2": -0.61, "asymmetry": 0.0, "isotope": "91Zr", "quadrupole_coupling_size_MHz": 2.61, "highest_NQR_line_MHz": 0.783}, "Mn": {"Vzz_1e21_V_per_m2": -0.04}, "Fe": {"Vzz_1e21_V_per_m2": 0.21, "asymmetry": 0.0}}}, "ground_state": {"method": "r²SCAN", "program": "dft", "energy_above_hull_meV_per_atom": 114, "magnetic_order": "ferrimagnetic"}, "notes_on_the_results": {"notes": ["At Mn, a coarser mesh of k-points changes the gradient by 15%.", "By Löwdin's projections, Mn's d orbitals hold 5.61 electrons, and dxy + dx²−y² − (dxz + dyz)/2 − dz² is −0.02, with z along the axis of Vzz. These counts move charge from anions to cations, so they compare only between sites with like neighbours, and to about 0.03 electron. A positive imbalance makes Vzz more positive, but uneven p orbitals, which aren't counted, often outweigh it.", "At Zr and Fe, a coarser mesh of k-points may change the gradient by up to a quarter, or by 0.04 × 10²¹ V/m² where it is small.", "At Mn the asymmetry comes out as 0.00, with Vzz along c, and 55Mn's coupling and highest NQR line as 0.319 and 0.096 MHz. Only Vzz is given as a value, and it shows only that the gradient is near zero, since in a metal so small a one may be mostly the k-mesh's noise."]}, "run_times": {"this_property": ["r²SCAN single point with electric field gradients, 2 runs (4 atoms, spin-polarised): 22 s (5,408 k-points) and 84 s (13,824 k-points) on 16 vCPUs (AMD EPYC).", "r²SCAN single point (4 atoms, 2,800 k-points, spin-polarised): 76 s on 4 vCPUs (AMD EPYC).", "Together these used 33 vCPU-minutes."]}}